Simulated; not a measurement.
{"formula": "La4Al6O15", "space_group": "C2/c", "property": "band gap", "method": {"name": "HSE06, without phonons or spin–orbit coupling, but for the values that name the coupling", "program": "dft"}, "notes": ["Coordinates of k are in the reciprocal axes of the conventional cell."], "values": {"band_gap_eV": 6.13, "gap_type": "indirect, but nearly direct", "valence_top_at": "zone-boundary point k = (0.5, 0.5, −0.5)", "conduction_bottom_at": "Γ", "least_direct_gap_eV": 6.15, "least_direct_gap_at": "Γ", "band_gap_with_spin_orbit_eV": 6.13}, "structure": {"cell": {"a": 12.887, "b": 4.997, "c": 21.026, "beta": 93.5}, "sites": [["La", "8f", 0.1361, 0.2055, 0.3004], ["La", "8f", 0.145, 0.2229, 0.1024], ["Al", "8f", 0.0789, 0.2605, 0.6948], ["Al", "8f", 0.0842, 0.2904, 0.9143], ["Al", "8f", 0.1626, 0.1845, 0.4748], ["O", "4e", 0, 0.8867, 0.25], ["O", "8f", 0.0313, 0.1569, 0.6192], ["O", "8f", 0.0726, 0.3926, 0.1977], ["O", "8f", 0.0792, 0.3591, 0.4206], ["O", "8f", 0.1182, 0.1405, 0.988], ["O", "8f", 0.1791, 0.203, 0.8614], ["O", "8f", 0.1989, 0.1042, 0.7071], ["O", "8f", 0.2065, 0.3126, 0.551]], "relaxed_in": "r²SCAN", "starting_structure": "a calculated one from the Alexandria database"}, "ground_state": {"method": "r²SCAN", "program": "dft", "energy_above_hull_meV_per_atom": 113, "band_gap_eV": 5.09, "magnetic_order": "none"}, "notes_on_the_results": {"notes": ["Spin–orbit coupling doesn't change the gap in r²SCAN on this structure, and so is taken not to change HSE06's."], "on_the_method": {"known_error": "In our tests on 19 crystals other than halides to which it gave over 6 eV, HSE06 missed the measured gap, mostly an edge of absorption, by 0.65 eV on average, and was usually too narrow."}}, "run_times": {"this_property": ["HSE06 single point with band energies (50 atoms, 12 k-points, bands at 4 k-points): 66 s on 32 vCPUs (Intel Xeon).", "r²SCAN+SOC single point with band energies (50 atoms, 15 k-points, with a search for the band edges over many further k-points): 59 s on 16 vCPUs (AMD EPYC).", "Together these used 51 vCPU-minutes.", "Of these, the runs added for a study of the band edges with spin–orbit coupling (methods run: r²SCAN+SOC) used 16 vCPU-minutes.", "A calculation may also rest on runs that weren't added for it."]}}